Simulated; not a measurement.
{"title": "On fluorinated wurtzite ZnO(10-10), with 11.9 F per nm², one Zn atom takes 2 H in exchange for the surface's halide", "sort": "ligand exchange", "process": "A model of a step in thermal atomic layer etching. Materials and reagents are varied systematically, so this pair needn't be a known or workable etch.", "surface": "fluorinated wurtzite ZnO(10-10), with 11.9 F per nm². The reacting atom is one of the top Zn atoms, chosen for its bonds to F. It starts with 4 F and 1 O as neighbours, of which no F is terminal.", "notation": "Each energy is that of its equation's right side less the left, so it's negative where energy is released. What isn't in square brackets is a gas.", "series": [{"series": "On fluorides and fluorinated surfaces, a metal atom takes 2 H in exchange for the surface's halide", "what_changes": "the surface", "here": "fluorinated wurtzite ZnO(10-10), with 11.9 F per nm²"}, {"series": "On fluorinated wurtzite ZnO(10-10), with 11.9 F per nm², one Zn atom takes 2 of an anionic ligand in exchange for the surface's halide", "what_changes": "the ligand", "here": "H"}, {"series": "On fluorinated wurtzite ZnO(10-10), with 11.9 F per nm², one Zn atom takes one H after another", "what_changes": "their number", "here": 2}, {"series": "On fluorides and fluorinated surfaces, a metal atom takes as many H as its valence", "what_changes": "the surface", "here": "fluorinated wurtzite ZnO(10-10), with 11.9 F per nm²"}], "method": {"slab": "The slab was cut from the bulk crystal, with 4 bilayers, of which the lowest 2 are held. Some of the top layer's O were each exchanged for two F, at places that were sought with the learned potential PET-MAD and ranked in r²SCAN+rVV10. That layer is an oxyfluoride, with about a quarter of the F below the surface. Its back has the same ending, which is held too. For this record DFT relaxed all but the 72 held atoms of the slab's 144 (Zn₆₄O₄₈F₃₂), in a periodic cell of 12.23 by 12.23 Å at 116° (1.34 nm²) that is 32.5 Å high.", "dft": "Plane-wave PAW DFT in our DFT code, with a cutoff of 570 eV (around which the plane waves fade out), the Γ point alone, Gaussian smearing of 0.02 eV and a dipole correction. Each gas is one molecule in a box, at the same cutoff. Structures were converged on r²SCAN+rVV10's own forces, to 0.03 eV/Å unless a doubt says otherwise, by our optimiser, in which a learned potential only chooses the next point. Each energy is then a single point with a search for lower electronic states, magnetic ones included. The values in HSE06-D3(BJ), rev-vdW-DF2, RPBE and ωB97M-V are such single points on r²SCAN+rVV10's structures, and not those methods' own minima or saddles. RPBE has no dispersion term, so can put a state that dispersion binds, as it does a large adsorbed molecule, far too high.", "search": "Each changed surface was searched with the potential PET-MAD-S 1.6, learned from r²SCAN without spin, with D3(BJ) added, in 144 to 624 relaxations from random starts, short hot dynamics, ligands placed anew and hops of anions. Only forms in which every ligand is whole and bonded to the reacting atom, and no other metal atom has moved by over 1.6 Å, were counted. Those counts include a deeper search, from new starts and with more moves of anions, for the surface with 2 H on its Zn atom and 2 F fewer and the surface without its Zn atom and 2 F. The vacancy was also searched without the limit on moves, which gained 0.1 eV at most. More starts were then made from these states' forms and their relatives' (with other ligands, or more or fewer, on this slab or a like one), and most were first relaxed and ranked with a second learned potential. Such a start led DFT to the given form of [the surface with 1 H on its Zn atom and 1 F fewer]. This record's counts and times leave out that ranking, and the starts that weren't kept. Molecules' shapes and spins were searched with the learned potential OrbMol-v2. DFT relaxed the lowest one or few of each, and its own lowest is given. A lower form may exist."}, "known_errors": ["This sort missed our check against the temperatures at which chlorosilanes and TiCl₄ begin to etch fluoride powders, which tests only an order. Over 17 cases, the energy of an atom's whole removal from one flat face in r²SCAN+rVV10 put 28 of 38 like pairs (74%) in the measured order, where the mark was 75% and chance gives 50%. Those cases rest on seven slabs, and no other ligand or sort of surface was tested.", "A search with twice the effort and another seed led DFT to a form of one of the changed surfaces over 0.1 eV lower in 11 of 46 repeated cases (by up to 1.33 eV). Those repeats were made without any deeper search. On halides, slabs with 1.5 to 2.1 times the atoms changed 12 cases' energies by 0.076 eV on average (2.1% of their mean size), and by at most 0.22. VASP, on the same structures and where it found the same total moments, changed 26 cases' energies by 0.035 eV on average (1.3% of their mean size), and by at most 0.18. A finer k-mesh changed 24 cases' energies by 0.007 eV on average (0.2% of their mean size), and by at most 0.08.", "With two or more ligands on the atom, one search alone can miss a far lower form. ", "Molecules and crystals passed our check of the changes between like cases, against measured or tabulated enthalpies, which include the vibrations that these energies lack. r²SCAN+rVV10's mean errors, with their shares of the enthalpies' mean size, were 0.17 eV (5%) for 19 sublimations of halides, 0.10 eV (9%) for 13 gaseous dimers and adducts, 0.31 eV (33%) for 9 gas reactions that each exchange two to four F for Cl (half of it from InF₃ alone) and 0.33 eV (35%) for 4 reactions that form gaseous acetylacetonates. In the first two groups its values mostly lie above the enthalpies. On r²SCAN+rVV10's structures the four shares were 4, 8, 50 and 52% in HSE06-D3(BJ); 11, 10, 39 and 46% in rev-vdW-DF2; 43, 42, 41 and 53% in RPBE; 4, 5, 35 and 24% in ωB97M-V.", "Energies are electronic ones, extrapolated to no smearing, with no zero-point, thermal or entropy terms and no spin–orbit coupling. They hold for this slab and coverage, and the slab's size wasn't varied for this case.", "These are differences between minima. No barrier was calculated, nor any decomposition of the ligands, and each gas is the one written molecule, though some would condense or form larger ones."], "values": [{"quantity": "energy to take up the last ligand from its acid", "definition": "[the surface with 1 H on its Zn atom and 1 F fewer] + H₂ → [the surface with 2 H on its Zn atom and 2 F fewer] + HF", "eV": {"r²SCAN+rVV10": 0.95, "HSE06-D3(BJ)": 0.75, "rev-vdW-DF2": 0.82, "RPBE": 0.65, "ωB97M-V": 0.86}, "agreement": "The 4 methods with dispersion agree on the sign, and span 0.20 eV, or 21% of r²SCAN+rVV10's value. RPBE, without dispersion, has the same sign as r²SCAN+rVV10."}, {"quantity": "energy for the atom to leave with its ligands", "definition": "[the surface with 2 H on its Zn atom and 2 F fewer] → [the surface without its Zn atom and 2 F] + ZnH₂", "eV": {"r²SCAN+rVV10": 2.02, "HSE06-D3(BJ)": 1.94, "rev-vdW-DF2": 1.62, "RPBE": 1.13, "ωB97M-V": 1.84}, "agreement": "The 4 methods with dispersion agree on the sign, and span 0.40 eV, or 20% of r²SCAN+rVV10's value. RPBE, without dispersion, has the same sign as r²SCAN+rVV10."}, {"quantity": "energy for the atom to leave as its plain halide", "definition": "[the starting surface] → [the surface without its Zn atom and 2 F] + ZnF₂", "eV": {"r²SCAN+rVV10": 2.76, "HSE06-D3(BJ)": 2.6, "rev-vdW-DF2": 2.21, "RPBE": 1.41, "ωB97M-V": 2.68}, "agreement": "The 4 methods with dispersion agree on the sign, and span 0.55 eV, or 20% of r²SCAN+rVV10's value. RPBE, without dispersion, has the same sign as r²SCAN+rVV10."}, {"quantity": "energy of the whole removal from this site", "definition": "[the starting surface] + 2 H₂ → [the surface without its Zn atom and 2 F] + ZnH₂ + 2 HF", "eV": {"r²SCAN+rVV10": 3.81, "HSE06-D3(BJ)": 3.38, "rev-vdW-DF2": 3.2, "RPBE": 2.28, "ωB97M-V": 3.53}, "agreement": "The 4 methods with dispersion agree on the sign, and span 0.61 eV, or 16% of r²SCAN+rVV10's value. RPBE, without dispersion, has the same sign as r²SCAN+rVV10."}, {"quantity": "energy to take up the last ligand from another reagent", "definition": "[the surface with 1 H on its Zn atom and 1 F fewer] + SiH₄ → [the surface with 2 H on its Zn atom and 2 F fewer] + SiH₃F", "eV": {"r²SCAN+rVV10": -0.21, "HSE06-D3(BJ)": -0.25, "rev-vdW-DF2": -0.28, "RPBE": -0.32, "ωB97M-V": -0.24}, "agreement": "The 4 methods with dispersion agree on the sign, and span 0.07 eV, or 33% of r²SCAN+rVV10's value. RPBE, without dispersion, has the same sign as r²SCAN+rVV10."}, {"quantity": "energy of the whole removal from this site by that reagent", "definition": "[the starting surface] + 2 SiH₄ → [the surface without its Zn atom and 2 F] + ZnH₂ + 2 SiH₃F", "eV": {"r²SCAN+rVV10": 1.5, "HSE06-D3(BJ)": 1.38, "rev-vdW-DF2": 1.0, "RPBE": 0.33, "ωB97M-V": 1.33}, "agreement": "The 4 methods with dispersion agree on the sign, and span 0.50 eV, or 33% of r²SCAN+rVV10's value. RPBE, without dispersion, has the same sign as r²SCAN+rVV10."}], "notes": ["In the search for the surface with 1 H on its Zn atom and 1 F fewer, the learned potential met a form 0.65 eV below the given one, in which a ligand broke up or bonded to another atom than a metal's, and which DFT didn't calculate. That form was passed over, so the state may be metastable.", "With 1 H, 1 of the surface's own O has changed site. That state's energy includes this, on which the methods can differ much.", "With 1 H, the Zn atom has moved 4.3 Å from its site, and is already partly removed.", "In the search for the surface with 2 H on its Zn atom and 2 F fewer, the learned potential met a form 0.26 eV below its own lowest, in which a ligand broke up or bonded to another atom than a metal's, and which DFT didn't calculate. That form was passed over, so the state may be metastable.", "With 2 H, 1 of the surface's own O has changed site. That state's energy includes this, on which the methods can differ much.", "With 2 H, the Zn atom has moved 4.4 Å from its site, and is already partly removed.", "Around the vacancy, 1 of the surface's own O has changed site. That state's energy includes this, on which the methods can differ much."], "states": {"about": "All of these are r²SCAN+rVV10's, unless a key names another method. An atom's number is its place in the cell, and a bonded neighbour is any atom within about 1.3 times the sum of the covalent radii. A slab's gap and edges are those of the whole thin slab at its k-points, surface states and underside included, so they aren't the material's own. Where a molecule has no bound empty level, its LUMO is a state of its box. The dipole is the whole cell's, and is positive where its positive end is on top. Numbers differ from state to state. Positions are those of the reacting atom, its ligands and their bonded neighbours, or of the atoms around a vacancy, with the vacuum along +z.", "each": [{"state": "the starting surface", "formula": "Zn₆₄O₄₈F₃₂", "bonded_neighbours_Å": {"Zn131": "F139 1.92, F144 1.94, F122 2.08, F107 2.23, O117 2.01"}, "bonds_that_tie_it_to_the_surface_Å": {"Zn131": [1.92, 1.94, 2.01, 2.08, 2.23]}, "bader_charges_e": {"Zn131": 1.46}, "gap_eV": {"r²SCAN+rVV10": 1.79, "HSE06-D3(BJ)": 3.08}, "band_edges_from_the_vacuum_eV": {"r²SCAN+rVV10": {"highest_filled": -7.93, "lowest_empty": -6.14}, "HSE06-D3(BJ)": {"highest_filled": -8.88, "lowest_empty": -5.8}}, "dipole_e_Å": -0.04, "positions_Å": "F107 -1.09 4.79 15.83; O117 0.61 7.13 16.27; F122 1.87 4.48 16.88; Zn131 0.19 5.58 17.47; F139 -0.90 4.21 18.26; F144 0.99 6.71 18.82"}, {"state": "the surface with 1 H on its Zn atom and 1 F fewer", "formula": "Zn₆₄HO₄₈F₃₁", "other_starts_relaxed_by_dft_lie_higher_by_eV": [0.25, 0.25, 0.38, 0.38], "bonded_neighbours_Å": {"Zn131": "H144 1.63, F143 1.86, F138 1.92, O126 2.06"}, "bonds_that_tie_it_to_the_surface_Å": {"Zn131": [1.86, 1.92, 2.06]}, "ligands'_bonds_to_metal_atoms_Å": ["H: H144–Zn131 1.63, H144–Zn133 1.66"], "rise_from_its_starting_place_Å": 1.41, "bader_charges_e": {"Zn131": 1.25, "H144": -0.36}, "gap_eV": {"r²SCAN+rVV10": 1.79, "HSE06-D3(BJ)": 3.09}, "dipole_e_Å": 0.16}, {"state": "the surface with 2 H on its Zn atom and 2 F fewer", "formula": "Zn₆₄H₂O₄₈F₃₀", "other_starts_relaxed_by_dft_lie_higher_by_eV": [0.02, 0.19, 0.58, 0.58, 0.59, 0.59], "bonded_neighbours_Å": {"Zn131": "H144 1.63, H143 1.66, F138 1.92, O126 2.09"}, "bonds_that_tie_it_to_the_surface_Å": {"Zn131": [1.92, 2.09]}, "ligands'_bonds_to_metal_atoms_Å": ["H: H143–Zn131 1.66, H143–Zn133 1.65", "H: H144–Zn131 1.63, H144–Zn134 1.76"], "rise_from_its_starting_place_Å": 1.46, "bader_charges_e": {"Zn131": 1.08, "H143": -0.38, "H144": -0.39, "sum over the ligands": -0.77}, "gap_eV": {"r²SCAN+rVV10": 1.8, "HSE06-D3(BJ)": 3.09}, "band_edges_from_the_vacuum_eV": {"r²SCAN+rVV10": {"highest_filled": -7.33, "lowest_empty": -5.53}, "HSE06-D3(BJ)": {"highest_filled": -8.24, "lowest_empty": -5.15}}, "dipole_e_Å": 0.4, "positions_Å": "O126 -0.59 9.99 17.21; Zn131 0.57 9.69 18.93; Zn133 2.07 8.30 17.28; Zn134 -1.74 10.74 18.66; F138 2.04 10.90 18.68; H143 1.27 8.20 18.72; H144 -0.61 10.24 19.92"}, {"state": "H₂", "formula": "H₂", "bonded_neighbours_Å": {"H1": "H2 0.74"}, "bader_charges_e": {"H1": 0.0, "H2": 0.0}}, {"state": "HF", "formula": "HF", "bonded_neighbours_Å": {"H1": "F2 0.92"}, "bader_charges_e": {"H1": 0.72, "F2": -0.72}}, {"state": "the surface without its Zn atom and 2 F", "formula": "Zn₆₃O₄₈F₃₀", "other_starts_relaxed_by_dft_lie_higher_by_eV": [0.12, 0.54, 0.57], "bonded_neighbours_Å": {"F141": "Zn113 2.04, Zn101 2.05, Zn132 2.16", "F122": "Zn110 1.92, Zn115 1.98", "Zn113": "O126 1.84, O97 1.94, F124 1.99, F141 2.04", "Zn112": "O127 1.84, O95 1.94, F124 1.99, F106 2.04", "Zn101": "O99 1.93, O79 1.94, O76 1.96, F141 2.05", "Zn135": "O128 1.86, O120 1.96, F139 1.93, F106 2.23", "Zn91": "O78 1.94, O96 1.94, O76 1.95, F106 2.04", "O117": "Zn90 1.93, Zn109 1.94, Zn132 1.97, Zn130 2.05"}, "gap_eV": {"r²SCAN+rVV10": 1.8, "HSE06-D3(BJ)": 3.09}, "dipole_e_Å": 0.03, "positions_Å": "Zn91 -0.54 4.08 14.19; Zn101 1.22 6.85 14.25; Zn112 -2.98 5.39 16.13; Zn113 -1.09 8.41 16.19; O117 2.30 10.07 16.04; F122 2.46 4.15 17.10; Zn135 -1.55 2.36 17.23; F141 0.70 7.43 16.14"}, {"state": "ZnH₂", "formula": "ZnH₂", "bonded_neighbours_Å": {"Zn1": "H2 1.51, H3 1.51"}, "bader_charges_e": {"Zn1": 0.71, "H2": -0.35, "H3": -0.35}, "homo_lumo_gap_eV": {"r²SCAN+rVV10": 6.22, "HSE06-D3(BJ)": 6.61}, "positions_Å": "Zn1 8.01 8.00 8.00; H2 8.70 9.22 8.58; H3 7.31 6.78 7.42"}, {"state": "ZnF₂", "formula": "ZnF₂", "bonded_neighbours_Å": {"Zn1": "F3 1.71, F2 1.71"}, "bader_charges_e": {"Zn1": 1.36, "F3": -0.68}}, {"state": "SiH₄", "formula": "SiH₄", "bonded_neighbours_Å": {"Si1": "H2 1.48, H4 1.48, H3 1.48, H5 1.48"}, "bader_charges_e": {"Si1": 2.77, "H5": -0.69}}, {"state": "SiH₃F", "formula": "SiH₃F", "bonded_neighbours_Å": {"Si1": "H3 1.48, H2 1.48, H4 1.48, F5 1.60"}, "bader_charges_e": {"Si1": 2.96, "H4": -0.7, "F5": -0.87}}]}, "run_times": ["r²SCAN+rVV10 relaxation in our DFT code, with the learned potential PET-MAD choosing the steps, 20 runs (141 to 144 atoms): 41 to 123 s each on 16 vCPUs (AMD EPYC, AMD EPYC 9755, Intel Xeon, Intel Xeon 6975P-C).", "r²SCAN+rVV10 single point in our DFT code, with a search for lower electronic states, 20 runs (141 to 144 atoms): 67 to 194 s each on 16 vCPUs (AMD EPYC, AMD EPYC 9755, Intel Xeon, Intel Xeon 6975P-C).", "search for low forms with the learned potential PET-MAD and D3(BJ), 8 runs (141 to 144 atoms): 908 to 4,819 s each on 16 vCPUs (AMD EPYC, Intel Xeon).", "search for low forms with the learned potential PET-MAD and D3(BJ) (144 atoms): 1,918 s on 32 vCPUs (AMD EPYC).", "rev-vdW-DF2 single point in our DFT code, with a search for lower electronic states, 5 runs (141 to 144 atoms): 48 to 150 s each on 16 vCPUs (AMD EPYC, AMD EPYC 9755, Intel Xeon, Intel Xeon 6975P-C).", "RPBE single point in our DFT code, with a search for lower electronic states, 5 runs (141 to 144 atoms): 33 to 103 s each on 16 vCPUs (AMD EPYC, AMD EPYC 9755, AMD EPYC 9R45, Intel Xeon).", "HSE06-D3(BJ) single point in our DFT code, with a search for lower electronic states (144 atoms): 15 s on one H200.", "ωB97M-V single point in our DFT code, with a search for lower electronic states (144 atoms): 29 s on one H200.", "HSE06-D3(BJ) single point in our DFT code, with a search for lower electronic states (144 atoms): 18 s on one H100.", "ωB97M-V single point in our DFT code, with a search for lower electronic states (144 atoms): 35 s on one H100.", "HSE06-D3(BJ) single point in our DFT code, with a search for lower electronic states, 3 runs (141 to 144 atoms): 345 to 509 s each on 16 vCPUs (AMD EPYC, Intel Xeon).", "ωB97M-V single point in our DFT code, with a search for lower electronic states, 3 runs (141 to 144 atoms): 937 to 2,297 s each on 16 vCPUs (AMD EPYC, Intel Xeon).", "search for a molecule's low forms with the learned potential OrbMol-v2, 6 runs (2 to 5 atoms): 10 to 16 s each on 8 vCPUs (AMD EPYC, Intel Xeon).", "r²SCAN+rVV10 relaxation of a molecule in our DFT code, with the learned potential OrbMol-v2 choosing the steps, 6 runs (2 to 5 atoms): 10 to 37 s each on 16 vCPUs (AMD EPYC).", "r²SCAN+rVV10 single point of a molecule in our DFT code, with a search for lower electronic states, 6 runs (2 to 5 atoms): 30 to 86 s each on 8 vCPUs (AMD EPYC).", "rev-vdW-DF2 single point of a molecule in our DFT code, with a search for lower electronic states, 6 runs (2 to 5 atoms): 16 to 39 s each on 8 vCPUs (AMD EPYC).", "RPBE single point of a molecule in our DFT code, with a search for lower electronic states, 6 runs (2 to 5 atoms): 8 to 17 s each on 8 vCPUs (AMD EPYC).", "HSE06-D3(BJ) single point of a molecule in our DFT code, with a search for lower electronic states, 6 runs (2 to 5 atoms): 19 to 42 s each on 8 vCPUs (AMD EPYC).", "ωB97M-V single point of a molecule in our DFT code, with a search for lower electronic states, 6 runs (2 to 5 atoms): 60 to 215 s each on 8 vCPUs (AMD EPYC)."]}